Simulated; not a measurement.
{"formula": "ScCo4B4", "space_group": "P4_2/nmc", "property": "magnetic moments under pressure", "method": {"name": "r²SCAN, from cells of slightly less and more volume with the shape and atoms relaxed, at 0 K", "program": "dft", "known_error": "In our tests of r²SCAN on three strongly magnetic metals, the net moment's fall with pressure was within 12% of the measured one in two of them, but three times too small in YFe₂, and in 29 crystals whose d ln m/d ln V was 1 or more, another meta-GGA found no magnetic order in half, and typically differed by a factor of two in the rest."}, "notes": ["The remaining notes are on the crystal's structure and ground state.", "r²SCAN puts the magnetic metals Cr, Fe and Co too low in energy beside many of their compounds, so one that has been made can seem unstable, most of all where that element is among its competing phases.", "r²SCAN can give a metal moments that are too large, or that the real one lacks, and can choose the wrong order."], "caution": "Some of these results are doubtful; see the notes after them.", "structure": {"origin_choice": 2, "cell": {"a": 4.929, "c": 6.775}, "sites": [["Sc", "2a", 0.75, 0.25, 0.75], ["Co", "8g", 0.25, 0.5039, 0.6127], ["B", "8g", 0.25, 0.0734, 0.9089]], "relaxed_in": "r²SCAN", "starting_structure": "a calculated one from the Alexandria database"}, "values": {"log_moment_slope_with_log_volume": 2.9, "hydrostatic_bulk_modulus_GPa": 245}, "ground_state": {"method": "r²SCAN", "program": "dft", "energy_above_hull_meV_per_atom": 3, "magnetic_order": "antiferromagnetic"}, "notes_on_the_results": {"notes": ["With 2% less and more volume (steps of 0.02 in ln V), and the shape and atoms relaxed, in the same magnetic order, the pressure changes by +5.09 and −4.69 GPa, which is a bulk modulus of 245 GPa. Each 1% of volume changes a by 0.34% and c by 0.33%.", "The integral of the spin density's size, which is 0.31 μB per atom, changes by −5.89% when squeezed and by +5.71% when stretched, so d ln m/d ln V is 2.90.", "Its elastic constants didn't settle whether the structure is mechanically stable, and these results are for it with its symmetry kept.", "The remaining notes are on the crystal's structure and ground state.", "In its magnetic order, a distortion shifts atoms by up to 0.04 Å, which is averaged out in the structure that is given."]}, "run_times": {"this_property": ["r²SCAN relaxation in a fixed cell, 5 runs (36 atoms, 245 k-points, spin-polarised): from 72 s (2 steps) to 4.7 min (4 steps) on 16 vCPUs (Intel Xeon), summing to 11 min."]}}